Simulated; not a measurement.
{"formula": "Y2MnAgC", "space_group": "P4/mmm", "property": "magnetic ground state among collinear orders", "method": {"name": "r²SCAN", "program": "dft", "known_error": "On metals of V to Ni other than oxides and halides in our tests, it told rightly whether a magnet has a net moment or is an antiferromagnet in 82 of 96, made strong magnets' net moments 14% too large on average, and gave moments to 13 of 22 that have no magnetic order. Its competing phases and elements may have used any of our builds. Put on one zero, their energies agreed within 0.13 meV per atom in nine of ten, but about one magnetic run in fifty ended in another state."}, "notes": ["The moments are spins alone, and a site's is that within a sphere whose radius is about 0.4 of its atom's shortest bond.", "Plain r²SCAN's moments in the antiferromagnetic metals that we tested were about right where the measured ones are large, but 1 to 2 μB too high where those are about 2 μB or less. Plain r²SCAN also gives moments, small or large, to many metals that have no magnetic order."], "caution": "Some of these results are doubtful; see the notes after them.", "structure": {"cell": {"a": 4.971, "c": 3.927}, "sites": [["Y", "2e", 0, 0.5, 0.5], ["Mn", "1a", 0, 0, 0], ["Ag", "1c", 0.5, 0.5, 0], ["C", "1b", 0, 0, 0.5]], "relaxed_in": "r²SCAN", "starting_structure": "a calculated one from the Alexandria database"}, "values": {"magnetic_order": "antiferromagnetic", "kind_of_order_is_decided_in_this_method": true, "net_moment_μB_per_formula_unit": 0.0, "site_moments_μB": {"Mn": [3.0, -3.0], "Ag": [0.04, -0.04]}, "list_of_orders": [{"order": "the ground state's order (spins opposed in all of the Mn–Mn pairs at 3.91 Å and none at 5.00 Å)", "energy_meV_per_magnetic_atom": -152}, {"order": "spins opposed in all of the Mn–Mn pairs at 3.91 Å and all at 5.00 Å", "energy_meV_per_magnetic_atom": -93}, {"order": "spins opposed in all of the Mn–Mn pairs at 3.91 Å and half at 5.00 Å", "energy_meV_per_magnetic_atom": -66}, {"order": "parallel spins", "energy_meV_per_magnetic_atom": 0}]}, "ground_state": {"method": "r²SCAN", "program": "dft", "energy_above_hull_meV_per_atom": 0}, "notes_on_the_results": {"notes": ["By their coarse meshes of k-points, the list's energies can be several meV off.", "Spins are opposed in all of the Mn–Mn pairs at 3.93 Å and in none at 4.97 Å. The spins form alternating (001) layers, 3.9 Å apart.", "This is the lowest state found from six collinear starts. The list's distances and energies, per Mn, are from rougher runs with fewer k-points, on the structure relaxed from parallel spins. With the two compared states relaxed and with the full k-points, this state lies 164 meV per Mn below parallel spins. The list leaves out further states, from +42 up."]}}